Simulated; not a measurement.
{"formula": "Co5Ge7", "space_group": "I4mm", "property": "relaxed structure and formation energy", "method": {"name": "r²SCAN", "program": "dft", "known_error": "On alloys and other crystals with few anions or none in our tests, it missed measured formation enthalpies by 0.05 eV per atom and volumes by 1.5% on average. Its competing phases and elements may have used one too. Put on one zero, their energies agreed within 0.13 meV per atom in nine of ten, but about one magnetic run in fifty ended in another state."}, "notes": ["A learned potential took the relaxation's first steps, and DFT finished it. No distortion of lower symmetry was looked for, except any that an order of spins or orbitals brings, so the crystal may be unstable against one.", "The hull is built from a list of measured and predicted phases of these elements, in the same method. Most of those were relaxed by a learned potential and then loosely by DFT, which in a few left the potential's cell as it was.", "In our tests the cohesive energies of 22 transition metals missed by 0.4 eV per atom on average, and a compound carries its elements' errors in proportion.", "The states at the Fermi level are averaged over about 0.1 eV.", "A label such as Co1 counts that element's sites, in the structure's order.", "The formation energy is relative to ferromagnetic fcc Co (lower in r²SCAN than its usual form) and diamond Ge.", "r²SCAN puts the magnetic metals Cr, Fe and Co too low in energy beside many of their compounds, so one that has been made can seem unstable, most of all where that element is among its competing phases. In our tests, the formation energies of CoSb, Co₂P, Zr₂Co, HfCo₂, FeGe, FeSi and Cr₃Si lay about 0.1 to 0.2 eV per atom above measured ones, but those of Pt's alloys with Cr or Fe (CrPt₃, FePt, FePt₃ and Fe₃Pt) lay about as far below."], "values": {"formation_energy_eV_per_atom": -0.053, "energy_above_hull_meV_per_atom": 34, "cohesive_energy_eV_per_atom": 4.29, "band_gap_eV": 0.0, "states_at_fermi_level_per_eV_per_atom": 0.3, "unenhanced_sommerfeld_coefficient_mJ_per_K2_per_mol_of_atoms": 0.71, "density_g_per_cm3": 8.16, "volume_Å3_per_atom": 13.62, "magnetic_order": "none", "dimensions_of_bonding": 3, "is_polar": true, "nearest_neighbours_Å": {"Co–Ge": 2.27}, "neighbours": {"Co1": "5 Ge (1 at 2.27 and 4 at 2.30 Å) and 4 Co at 2.61 Å", "Co2": "7 Ge at 2.39 to 2.48 Å and 3 Co (2 at 2.59 and 1 at 2.61 Å)", "Ge1": "5 Co (1 at 2.27 and 4 at 2.44 Å)", "Ge2": "4 Co (2 at 2.39 and 2 at 2.43 Å) and 6 Ge (4 at 2.73 and 2 at 2.87 Å)", "Ge3": "5 Co (1 at 2.30, 2 at 2.40 and 2 at 2.48 Å) and 2 Ge at 2.73 Å"}, "lowest_mixture_of_other_formulas": [{"formula": "CoGe", "space_group": "Pnma", "share_of_atoms": 0.833, "formation_energy_eV_per_atom": -0.104, "structure_is_by_analogy": true}, {"formula": "Ge", "share_of_atoms": 0.167}], "energy_above_that_mixture_meV_per_atom": 34}, "structure": {"cell": {"a": 7.544, "c": 5.742}, "sites": [["Co", "2a", 0, 0, 0], ["Co", "8d", 0.2427, 0, 0.3241], ["Ge", "2a", 0, 0, 0.6039], ["Ge", "4b", 0, 0.5, 0.0798], ["Ge", "8c", 0.2151, 0.2151, 1.0002]], "relaxed_in": "r²SCAN", "before_relaxation": {"source": "a guess, made by putting other elements into a known structure and scaling its cell", "space_group": "I4mm", "cell": {"a": 7.802, "c": 5.917}, "sites": [["Co", "2a", 0, 0, 0], ["Co", "8d", 0.2448, 0, 0.3253], ["Ge", "2a", 0, 0, 0.6003], ["Ge", "4b", 0, 0.5, 0.0859], ["Ge", "8c", 0.2148, 0.2148, 0.9939]]}}, "notes_on_the_results": {"notes": ["Another structure of this formula, one from the Materials Project in space group I4mm too but with its atoms arranged differently, lies 497 meV per atom above the crystal.", "No lower state came from starting with parallel or opposed spins."]}, "run_times": {"relaxation_and_ground_state": ["The learned potential PET-OMat, first guess at the structure, which DFT may not use (12 atoms): 10 s on 4 vCPUs (AMD EPYC).", "r²SCAN single point, 9 runs (12 atoms): from 12 s (192 k-points, light settings) to 40 s (192 k-points, spin-polarised, light settings) on 4 vCPUs (AMD EPYC), summing to 3.9 min.", "r²SCAN single point, 8 runs (spin-polarised, light settings): from 18 s (12 atoms, 192 k-points) to 43 s (24 atoms, 96 k-points) on 16 vCPUs (AMD EPYC), summing to 3.7 min.", "r²SCAN relaxation (12 atoms, 256 k-points, 6 steps): 12 s on 16 vCPUs (AMD EPYC).", "r²SCAN single point with band energies (12 atoms, 7×7×7 k-mesh, bands at 139 k-points): 19 s on 16 vCPUs (AMD EPYC).", "Together these used 84 vCPU-minutes."]}}